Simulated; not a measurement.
{"film": "amorphous In–Zn oxide (In:Zn = 2:1)", "defect": "two H in an oxygen vacancy", "series": "Pairs of H in oxygen vacancies in amorphous In–Zn oxide (In:Zn = 2:1), from site to site", "method": "Plane-wave PAW DFT in our DFT code, at the one k-point (¼, ¼, ¼) and at the film's own fixed lattice. r²SCAN found the structures, with the middle of a smooth cutoff at 330 eV in the searches and then at 540 eV. HSE06, DD-PBE0 and HISS are single points at those structures, at 510 eV. DD-PBE0 has 1/ε∞ = 0.246 of exact exchange, by the film's calculated ε∞, and HISS is a double range-separated hybrid. An even number of electrons was relaxed without spin, and then tested for a lower magnetic state in r²SCAN, but in the hybrids only at saddles with a narrow gap. \"HSE06, relaxed\" is no single point, but has each structure converged again in HSE06. At each charge DFT relaxed starting structures about the site, and for a full shell that stayed there a learned potential proposed more. The lowest form at the site was taken, which needn't be the lowest in the cell. Where hops were searched, it then settled, step by step, into any lower minimum that it reaches with its electrons kept, either over less than 0.2 eV or, if that minimum is no hop away, by a way no higher than its lowest hop. Values are for the settled form unless they say otherwise. At charge 0 only forms with both H on metals were searched, and others may lie lower. At +2, which was searched less widely, the pair is H₂, or one H on metal with a hydroxyl near it. A formation energy has the Fermi level at the conduction edge, counts O from ½O₂ and H from ½H₂ at rest, and has Kumagai and Oba's correction for a charge's images. A level (q/q′) is the Fermi level at which those charges tie. Levels are counted from the same method's conduction edge in the perfect cell, with its atoms at rest, so a negative one is in the gap and a positive one in the band. That edge is at Γ, from a 2×2×2 mesh. Electrons that spread over more than a quarter of the atoms are the band's, and give no value. Atoms' shares and charges, lengths and harmonic wavenumbers are r²SCAN's. A free energy adds the ideal gas and three modes for each atom that comes or goes, and no other change in the film's vibrations or edges. To see whether the glass itself had relaxed, each full shell's form was undone, with any missing O put back in the best of up to 25 holes. A form one hop away wasn't, and may include such a gain. It's the end of one of the lowest few hops, and others may end lower. In, Ga and Zn count as bonded to O within 2.65, 2.35 and 2.5 Å, and to H within 2.45, 2.2 and 2.25. A bond to O is broken or made if it passes that by 0.15 Å on both sides. Coordinates are in Å from the O, the vacant site, the H or the middle of two H.", "film's_making": "The film is modelled by 8 cubic, periodic and stoichiometric cells of 168 atoms, with no surface and no hydrogen of their own. A learned potential cooled each from a melt, at 30 K/ps from 1,900 to 700 K, at no pressure. Most compositions were cooled more slowly, but those like this one then tend to crystallise. r²SCAN relaxed the cells to zero pressure, though a cube keeps a shear stress of about 1 GPa, and aged them: it put a vacancy (neutral, and +2) or a proton at each O, or a hydride beside each metal atom, relaxed, undid that and relaxed again, and kept any form that was over 0.04 eV lower with no O–O or metal–metal bond. A wider search can still find lower ones. A sputtered or ALD film isn't made so, and its structure may differ.", "known_errors": "At 34 sites r²SCAN's search was repeated with twice the effort and another seed. Of their 60 forms, 49 kept their energy within 0.05 eV. Seven came out lower, by up to 0.4 eV (about 30% of r²SCAN's gap), and four higher, by up to 0.75. Forms in five compositions were relaxed again in cells eight times as large, in r²SCAN at the lower cutoff and with no new search. Some bare vacancies then gave their electrons to the band, and fell by 0.4 to 1.5 eV (30% of r²SCAN's gap or more), so the small cell can hold forms that a film wouldn't. They were all three neutral ones whose filled level lay within 0.3 eV of the conduction edge, three of 13 from there to 0.7, and seven of nine at +1 within 0.6, but none of 13 deeper forms. With electrons kept at the defect, 39 levels moved by 0.05 eV (root mean square; 4% of that gap), and 81 formation energies by 0.06, but 20 others, in which more than five atoms move over 0.5 Å, by 0.18 (15%). At the same structures, 16 r²SCAN levels differed in VASP by 0.04 eV, and 40 formation energies by 0.07 (root mean squares; 3 and 5% of the gap). From each method's conduction edge, 29 levels lay on average 0.57 eV higher in r²SCAN than in the RPA with G₀W₀'s edge, and 0.40 higher in HSE06 (19 and 14% of G₀W₀'s gap). DD-PBE0's and HISS's differed from the RPA's by 2 and 5% of it (root mean squares), though their gaps are 17% wider.", "lab_check": "We found no measured thermodynamic level or formation energy of this defect in an amorphous film, so those and their trends with composition are unchecked. HSE06's gap of amorphous InGaZnO₄ is 21% under measured ones, and DD-PBE0's and HISS's are 8 to 9% over.", "cell": {"atoms": "In48 Zn24 O96", "side_Å": 13.02, "film's_density_g/cm³": 6.48}, "site": "cell 4, site 82 (In2Zn2), an O that was chosen at random, apart from its cell's others", "that_O_in_the_perfect_film": {"its_metals_(and_how_many_O_each_has)": "Zn at 2.07 Å (4 O), Zn at 2.10 Å (5 O), In at 2.17 Å (6 O), In at 2.32 Å (6 O)", "Bader_charge_e": -1.29, "electron's_potential_energy_over_the_mean_at_O_eV": 0.24, "atoms_within_3.5_Å_xyz": "O 0.00 0.00 0.00; Zn 0.10 1.36 1.57; Zn -0.43 1.62 -1.26; In 2.10 -0.54 -0.07; In -1.65 -1.04 1.26; O 0.31 2.75 0.20; O -1.85 1.00 1.94; In -1.56 -1.68 -1.83; O 2.08 -0.30 2.10; O -1.41 -2.70 -0.02; O -1.70 0.24 -2.54; O 1.59 -2.70 -0.47; O 1.07 1.64 -2.68; O -0.32 -2.05 2.73; O 3.12 1.45 -0.60"}, "cell's_gap_eV": {"r²SCAN": 0.88, "HSE06": 1.9, "DD-PBE0": 2.55, "HISS": 2.79, "HSE06, relaxed": 1.97}, "calculated_static_permittivity_in_the_correction": 14.2, "charges": [{"charge": "+2", "starting_structures": "31, of which 1 went to another place or bonding", "hydrogen_is": "one H on metal and a hydroxyl", "hydrogen": [{"nearest_O_Å": 2.606, "its_metals": "In at 1.86 Å (5 O), Zn at 2.21 Å (4 O)", "other_H_Å": 4.007, "Bader_charge_e": -0.46}, {"nearest_O_Å": 1.027, "next_O_Å": 1.55, "between_those_O_Å": 2.57, "nearest_O's_metals": "In at 2.20 Å (5 O), In at 2.32 Å (6 O), In at 2.41 Å (6 O)", "other_H_Å": 4.007, "Bader_charge_e": 0.62}], "from_the_chosen_site_Å": 2.32, "film's_change": {"furthest_move": "Zn by 1.20 Å", "move_over_0.5_Å": "1 Zn and 1 In", "bonds_broken": "1 In–O and 1 Zn–O", "bonds_made": "2 In–O and 1 Zn–O"}, "atoms_within_3.5_Å_xyz": "O -0.24 -1.56 -0.91; In -1.78 -0.66 0.38; H 0.32 0.95 1.74; H -0.32 -0.95 -1.74; O -1.64 1.26 -0.32; In 2.05 -1.65 -0.55; O 1.52 -1.71 1.53; In -0.24 1.91 -2.03; Zn -0.47 2.73 0.68; In 2.11 0.49 1.94; O -0.32 0.03 -2.93; O 1.05 2.68 -0.66; O -1.34 -1.58 2.17; O 3.01 0.21 0.00", "H's_wavenumbers_cm⁻¹": [2527, 1292, 1281, 1112, 702, 557], "formation_energy_eV": {"r²SCAN": 1.26, "HSE06": 1.33, "DD-PBE0": 1.91, "HISS": 2.29, "HSE06, relaxed": 1.43}, "of_which_the_images'_correction_in_r²SCAN_eV": 0.28, "to_add_for_a_free_energy_eV": {"for its H, against 0.05 bar of H₂": {"100 °C": 0.69}, "note": "Those two gases can't be in equilibrium together. In H₂, water sets a far lower potential for O, which wasn't calculated."}}, {"charge": "+1", "starting_structures": "2, of which 1 gave electrons to the conduction band", "hydrogen_is": "two H on metals", "hydrogen": [{"nearest_O_Å": 2.6, "its_metals": "Zn at 1.73 Å (3 O), In at 1.91 Å (5 O)", "other_H_Å": 2.182, "Bader_charge_e": -0.4}, {"nearest_O_Å": 2.615, "its_metals": "In at 1.86 Å (4 O), In at 1.92 Å (5 O)", "other_H_Å": 2.182, "Bader_charge_e": -0.37}], "from_the_chosen_site_Å": 0.48, "film's_change": {"furthest_move": "O by 1.53 Å", "move_over_0.5_Å": "4 O, 1 Zn and 1 In", "bonds_broken": "3 In–O and 2 Zn–O", "bonds_made": "5 In–O and 1 Zn–O"}, "formation_energy_eV": {"r²SCAN": 4.64, "HSE06": 5.27, "DD-PBE0": 5.61, "HISS": 6.03}, "of_which_the_images'_correction_in_r²SCAN_eV": 0.04}, {"charge": "0", "starting_structures": "39", "hydrogen_is": "two H on metals", "hydrogen": [{"nearest_O_Å": 2.601, "its_metals": "Zn at 1.71 Å (3 O), In at 1.88 Å (5 O)", "other_H_Å": 2.26, "Bader_charge_e": -0.43}, {"nearest_O_Å": 2.622, "its_metals": "In at 1.85 Å (4 O), In at 1.89 Å (5 O)", "other_H_Å": 2.26, "Bader_charge_e": -0.41}], "from_the_chosen_site_Å": 0.5, "film's_change": {"furthest_move": "O by 1.56 Å", "move_over_0.5_Å": "4 O, 1 Zn and 1 In", "bonds_broken": "3 In–O and 2 Zn–O", "bonds_made": "5 In–O and 1 Zn–O"}, "atoms_within_3.5_Å_xyz": "H 0.68 0.89 0.17; H -0.68 -0.89 -0.17; In -1.70 -0.53 1.33; In 2.33 0.02 -0.08; Zn 0.19 1.97 1.41; O 1.67 -2.01 -0.49; In -1.60 -1.34 -1.75; O -1.72 1.52 1.84; O -0.33 -1.55 2.64; O 2.27 0.20 2.16; O -1.75 0.51 -2.67; O -3.33 -0.58 0.03", "H's_wavenumbers_cm⁻¹": [1460, 1424, 1160, 949, 666, 527], "formation_energy_eV": {"r²SCAN": 3.63, "HSE06": 3.39, "DD-PBE0": 3.39, "HISS": 3.38, "HSE06, relaxed": 3.41}, "to_add_for_a_free_energy_eV": {"note": "Those two gases can't be in equilibrium together. In H₂, water sets a far lower potential for O, which wasn't calculated."}}], "level_(+2/0)_from_the_conduction_edge_eV": {"r²SCAN": 1.18, "HSE06": 1.03, "DD-PBE0": 0.74, "HISS": 0.54, "HSE06, relaxed": 0.99}, "stable_charge_at_the_conduction_edge,_before_any_hop": {"r²SCAN": "+2", "HSE06": "+2", "DD-PBE0": "+2", "HISS": "+2", "HSE06, relaxed": "+2"}, "those_methods_agree_on_it": true, "formation_energy_of_this_site's_vacancy_with_no_H,_before_any_settling_elsewhere,_by_charge_eV": {"+2": {"r²SCAN": 2.16, "HSE06": 2.1, "DD-PBE0": 2.69, "HISS": 2.97, "HSE06, relaxed": 2.18}}, "energy_of_filling_it_from_H₂,_for_each_H,_with_electrons_at_the_conduction_edge_eV": {"from charge +2 to 0": {"r²SCAN": 0.73, "HSE06": 0.64, "DD-PBE0": 0.35, "HISS": 0.2, "HSE06, relaxed": 0.61}}, "notes": ["At charge +2, the film doesn't go back once the defect is undone, but in r²SCAN stays 0.14 eV over where it began.", "At charge +1, in relaxed HSE06, the electrons lie in the conduction band, so there is no value.", "At charge +1, the program warns of unconfirmed_state in r²SCAN, HSE06, DD-PBE0 and HISS.", "At charge +1, the program warns of gap_may_close in relaxed HSE06.", "At charge +1, relaxing in HSE06 led to another structure, with a move of 1.2 Å, so that has no value.", "At charge 0, the film doesn't go back once the defect is undone, but in r²SCAN stays 0.50 eV over where it began."], "note_on_the_runs": "A run of rough relaxations has up to four, with the time of all and the steps of the longest.", "run_times": ["rough r²SCAN relaxations of a search, in our DFT code, 19 runs (168 to 169 atoms): 55 to 602 s each on 4 vCPUs (AMD EPYC).", "relaxations with a learned potential, and not DFT, 2 runs (169 atoms): 5 to 6 s each on one shared H100.", "rough r²SCAN relaxations of a search, in our DFT code, 23 runs (168 to 169 atoms): 38 to 746 s each on 8 vCPUs (AMD EPYC, Intel Xeon).", "r²SCAN relaxation and single point, in our DFT code, 6 runs (168 to 169 atoms): 149 to 1,397 s each on 8 vCPUs (AMD EPYC).", "single points in HSE06, DD-PBE0, HISS, with the search for lower states, in our DFT code, 4 runs (168 to 169 atoms): 37 to 273 s each on one H200.", "HSE06 relaxation and single point, in our DFT code, 4 runs (168 to 169 atoms): 23 to 73 s each on one H200.", "r²SCAN force constants by finite differences, in our DFT code, 3 runs (168 to 169 atoms): 160 to 592 s each on 8 vCPUs (AMD EPYC).", "the molecule O₂ in each method, in our DFT code (2 atoms): 246 s on 8 vCPUs (AMD EPYC).", "the molecule H₂ in each method, in our DFT code (2 atoms): 141 s on 8 vCPUs (AMD EPYC).", "single points in r²SCAN, HSE06, DD-PBE0, HISS, with the search for lower states, in our DFT code (168 atoms): 123 s on one H200.", "single points in HSE06, with the search for lower states, in our DFT code (168 atoms): 38 s on one H200."]}